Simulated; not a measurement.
{"formula": "La3PtNTe", "space_group": "P2_1/m", "property": "optical response and colour of a metal", "method": {"name": "r²SCAN+rVV10", "program": "dft", "known_error": "In our tests on 21 metals, its reflectance near 633 nm missed the measured one by 4 percentage points in the median, but by 19 to 28 in copper, TiN and AuAl₂, and in an earlier test by 38 in VN."}, "notes": ["The spectrum is that of independent particles, without local fields or spin–orbit coupling. The free electrons' damping isn't calculated, but taken as 0.1 eV. The transitions between bands are smeared by 0.1 eV, and their lifetimes, which would smooth peaks and dips, are left out.", "A reflectance is a flat surface's at normal incidence, and the colour is that of its mirror reflection in daylight. They and ε are means over polarisations. The film is free-standing and has that mean ε, and the sunlight is AM1.5G. The sphere is far smaller than the wavelength, and a value for a range is a mean over photon energy. The dip is the lowest clear local minimum from 390 to 750 nm, and its place is only rough.", "r²SCAN+rVV10 misplaces the f levels of La, so the transitions from or to them are unreliable."], "structure": {"cell": {"a": 9.26, "b": 4.21, "c": 9.654, "beta": 103.69}, "sites": [["La", "2e", 0.0695, 0.25, 0.3472], ["La", "2e", 0.3359, 0.25, 0.9812], ["La", "2e", 0.6237, 0.25, 0.3404], ["Pt", "2e", 0.1474, 0.25, 0.6527], ["N", "2e", 0.585, 0.25, 0.1035], ["Te", "2e", 0.6741, 0.25, 0.7238]], "relaxed_in": "r²SCAN+rVV10", "starting_structure": "a calculated one from the Alexandria database"}, "values": {"unscreened_plasma_energy_of_free_electrons_eV": null, "polarisation_of_plasmon_and_onset": "none, as they are those of the mean ε", "lowest_plasmon_eV": null, "interband_onset_eV": null, "reflectance_percent": {"450 nm": 29, "550 nm": 25, "633 nm": 21, "650 nm": 21}, "permittivity_at_633_nm": {"ε1": 5.6, "ε2": 3.4}, "dip_in_reflectance": {"wavelength_nm": 670, "reflectance_percent": 20}, "interband_ε2": {"0.5 eV": 33, "0.75 eV": 27, "1 eV": 16, "1.25 eV": 8.7, "1.5 eV": 5.5, "2 eV": 3.5, "3 eV": 6.7, "5 eV": 8.5}, "colour_CIELAB": {"L*": 57, "a*": -2, "b*": -6, "C*": 6}, "sunlight_absorbed_by_an_opaque_piece_percent": 66, "daylight_through_a_10_nm_film_percent": 61, "width_of_hyperbolic_range_eV": 0.0, "absorption_of_a_small_sphere_in_water_um2_per_um3": {"400 to 700 nm": 9.1, "700 to 1350 nm": 12}, "mean_interband_ε2_from_800_to_2500_nm": 17}, "ground_state": {"method": "r²SCAN+rVV10", "program": "dft", "energy_above_hull_meV_per_atom": 101, "magnetic_order": "none"}, "notes_on_the_results": {"notes": ["In this method it is a semimetal, whose few free carriers depend on how the Fermi level is smeared. Their plasma energy comes out about 0.8 eV (0.9 along b, 0.7 perpendicular to the bc plane and 0.6 along c), which is too rough to count as a value, and the plasmon gets none either.", "Up to 8 eV, the mean ε₂ of the transitions between bands has a local peak of 10 at 4.1 eV. It is already over 1 at 0.3 eV, the lowest energy that is looked at, so no onset is given.", "At 633 nm, depending on the polarisation, the reflectance runs from 19 to 25%, a contrast of 6 points.", "Between 0.5 and 5 eV, a small sphere of it in water absorbs with its most prominent peak at 1.52 eV, where its cross-section for each volume is 16 μm² per μm³ and ε is −1.9 + 6.4i for the polarisation that absorbs most. By 5 eV that cross-section has risen further, to 53. The sphere's plasmon needs ε₁ near −3.5 and a small ε₂.", "From 0.54 eV to 1.62 eV, ε₁ is negative for one polarisation and positive for another, and that is the widest of several such stretches. But to count as hyperbolic it has to be larger in size than ε₂ in both, and no such range is 0.05 eV wide. Within that stretch it comes nearest at 0.75 eV, where ε is −20 + 30i along b and 22 + 34i at 38° from a."]}, "run_times": {"this_property": ["r²SCAN+rVV10 single point with independent-particle optics (12 atoms, 160 k-points, 80-point k-mesh for the optics, 254 bands, k·p interpolation between the k-points): 75 s on 16 vCPUs (AMD EPYC)."]}}